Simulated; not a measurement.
{"formula": "BaSr2Eu2Cl10", "space_group": "I4/mmm", "property": "orbital make-up of the electronic states", "method": {"name": "r²SCAN+rVV10, with Löwdin's projections of the states", "program": "our DFT code", "known_error": "In our tests on 61 crystals, our DFT code and VASP agreed within 0.05 eV on a centre and 1 point on a share nine times in ten, but another choice of orbitals often changes a share by 10 to 60% of itself, and typically moves a centre by 0.1 eV, or by 0.3 for an early metal's d and 0.7 for a metal's p."}, "notes": ["Our DFT code projects the states on free atoms' orbitals, made orthogonal by Löwdin's method, and our own script averages over energy, so counts and shares are approximate.", "A shell's centre is the mean energy of the middle 80% of its filled states, over all its element's atoms, and its marks are the means around their 10% and 90% points. Its count includes its share of the bonds, so a formally empty shell has one too.", "Energies are from the valence-band top, and states are counted down to −12 eV, or −17 for Ba 5p, Eu 5d and Cl 3p. A shell may have gaps between its marks, so its centre is a mean and needn't be a level. Weight in a distant band can pull a mark far out, and the centre too.", "The shares of the highest filled and the lowest empty state are means over any states that are degenerate with them. Those within 0.3 eV can differ, since a flatter band nearby can outweigh that state.", "The rest of the states lies in shells that aren't named, such as most elements' outer s, or in no orbital, as between the atoms. Most metals' empty p shells aren't projected on, so their neighbours' counts and shares take in part of that weight.", "The empty d shells of Ba and Sr are projected on for the shares, and not for the counts.", "The d shells of Ba, Sr and Eu are wide enough to take in part of the neighbours' states, so their weight in the filled states can be too high.", "These states are calculated without spin–orbit coupling, which would split Ba 5p and Eu 4f.", "The remaining notes are on the crystal's structure and ground state.", "r²SCAN can make the volume of a compound of divalent Eu 5% too small.", "r²SCAN puts europium's filled 4f states too high, so the real gap may be much wider than r²SCAN's.", "r²SCAN+rVV10 can choose the wrong magnetic order, or give one to a crystal that really has none."], "caution": "The crystal's structure or ground state is in some doubt; see the notes after the results.", "values": {"filled_shells": {"Ba 5p": {"electrons_per_atom": 5.7, "centre_eV": -14.35, "lower_mark_eV": -14.5, "upper_mark_eV": -13.9}, "Eu 5d": {"electrons_per_atom": 0.8, "centre_eV": -5.76, "lower_mark_eV": -6.4, "upper_mark_eV": -4.7}, "Eu 4f": {"electrons_per_atom": 7.0, "centre_eV": -0.11, "lower_mark_eV": -0.1, "upper_mark_eV": -0.1}, "Cl 3p": {"electrons_per_atom": 5.6, "centre_eV": -5.33, "lower_mark_eV": -6.2, "upper_mark_eV": -4.4}}, "shares_within_0.3_eV_of_the_valence_band_top_percent": {"Eu 4f": 99, "Cl 3p": 1}, "shares_within_0.3_eV_of_the_conduction_band_bottom_percent": {"Ba 5d": 47, "Eu 5d": 21, "Cl 3p": 7, "Sr 4d": 4, "the rest": 21}, "shares_of_the_highest_filled_state_percent": {"Eu 4f": 97, "Cl 3p": 3}, "shares_of_the_lowest_empty_state_percent": {"Ba 5d": 50, "Eu 5d": 20, "Sr 4d": 7, "Cl 3p": 6, "the rest": 17}, "other_spins_edge_below_the_valence_band_top_eV": 4.09, "other_spins_edge_above_the_conduction_band_bottom_eV": 0.15, "top_and_bottom_have_opposite_spins": false}, "structure": {"cell": {"a": 4.941, "c": 35.106}, "sites": [["Ba", "2a", 0, 0, 0], ["Sr", "4e", 0, 0, 0.2006], ["Eu", "4e", 0, 0, 0.3975], ["Cl", "4d", 0, 0.5, 0.25], ["Cl", "8g", 0, 0.5, 0.0539], ["Cl", "8g", 0, 0.5, 0.1513]], "relaxed_in": "r²SCAN+rVV10", "starting_structure": "a calculated one, made by putting other elements into a structure from the Materials Project or the Crystallography Open Database and relaxing it with the learned potential PET-OMat"}, "ground_state": {"method": "r²SCAN+rVV10", "program": "our DFT code", "energy_above_hull_meV_per_atom": 23, "magnetic_order": "ferromagnetic", "kind_of_order_is_decided_in_this_method": false}, "notes_on_the_results": {"notes": ["The highest energy at which Ba 5p holds most of the states is −14.09 eV, and the next band begins 7.15 eV above that.", "The remaining notes are on the crystal's structure and ground state.", "The magnetic order is undecided, since the lowest states are too close to rank with confidence.", "The gap depends on the order: in r²SCAN+rVV10 and on the same k-points, another state, with opposed spins and no net moment, has a gap that is 0.07 eV wider."]}, "run_times": {"this_property": ["Our DFT code, r²SCAN+rVV10 single point with density of states, 2 runs (15 atoms, 5×5×5 k-mesh, 12×12×12 k-mesh for the density of states, spin-polarised): 2.4 to 4.2 min each on 16 vCPUs (Intel Xeon).", "Of these, the runs added for the analysis of the shells (methods run: r²SCAN+rVV10) used 68 vCPU-minutes.", "Of these, the runs added for the analysis of the band edges (methods run: r²SCAN+rVV10) used 38 vCPU-minutes.", "A calculation may also rest on runs that weren't added for it."]}}